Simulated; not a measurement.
{"series": "recombinative desorption, as the cover of the other sites changes (reaction: Cl* + H* → HCl(g); crystal: Si; face: (001)-2×1; a guest atom: with one C atom as the first atom's partner in its dimer; at neighbouring atoms of two dimers in one row (Si–Cl and Si–H))", "what_changes": "the cover of the other sites", "about": "These values are gathered from the members' own records, and the series may have further members that aren't given here. A pair of members is compared in the methods that have both. The methods disagree on it if two put it in opposite orders, each by more than any stated margin, and it's otherwise too close to tell if one is within that margin. Signs are counted likewise. A percentage is null where the mean size is within the margin. Agreement between methods doesn't show that they're right.", "quantities": [{"quantity": "the largest rise on the whole way from the reactants to the products, any desorption included, in eV", "methods_and_checks": [{"for": ["H"], "about": "Plane-wave PAW DFT on slabs in the DFT code, with no zero-point terms. A learned potential proposed the structures, r²SCAN+rVV10 converged them, and any other method is a single point on those. This sort of step missed our check against measurements. Against 6 measured barriers to the desorption of H₂ from Si, Ge and diamond, and of HCl and HBr from Ge, with zero-point terms added and the lowest of our mechanisms for each, r²SCAN+rVV10 was off by 0.33 eV on average (15% of their mean size), and too high in 4. On the same structures the error was 0.34 eV (15%) in HSE06-D3(BJ), 0.43 eV (19%) in rev-vdW-DF2, 0.49 eV (21%) in RPBE. Of 8 differences over 0.3 eV between those cases, r²SCAN+rVV10 had the right sign in 8, and was off by 0.63 eV (39%) on average. Most of the references rest on desorption peaks with an assumed prefactor, and are uncertain by about 15%. The largest misses, on diamond, are each for one mechanism. RPBE has no dispersion term, so can put a state that dispersion binds, as it does a large adsorbed molecule, far too high. The methods' agreement is therefore also counted without it. A value “on a cluster” is a hybrid's on the slab, corrected to the named method on a cluster that is cut from it, and so isn't independent of that hybrid's."}, {"for": ["none"], "about": "Plane-wave PAW DFT on slabs in the DFT code, with no zero-point terms. A learned potential proposed the structures, r²SCAN+rVV10 converged them, and any other method is a single point on those. This sort of step missed our check against measurements. Against 6 measured barriers to the desorption of H₂ from Si, Ge and diamond, and of HCl and HBr from Ge, with zero-point terms added and the lowest of our mechanisms for each, r²SCAN+rVV10 was off by 0.33 eV on average (15% of their mean size), and too high in 4. On the same structures the error was 0.34 eV (15%) in HSE06-D3(BJ), 0.43 eV (19%) in rev-vdW-DF2, 0.49 eV (21%) in RPBE. Of 8 differences over 0.3 eV between those cases, r²SCAN+rVV10 had the right sign in 8, and was off by 0.63 eV (39%) on average. Most of the references rest on desorption peaks with an assumed prefactor, and are uncertain by about 15%. The largest misses, on diamond, are each for one mechanism. RPBE has no dispersion term, so can put a state that dispersion binds, as it does a large adsorbed molecule, far too high. The methods' agreement is therefore also counted without it."}], "members": [{"member": "H", "note": "Its own record lists a doubt.", "r²SCAN+rVV10": 3.32, "HSE06-D3(BJ)": 3.32, "rev-vdW-DF2": 3.23, "RPBE": 2.87}, {"member": "none", "note": "No saddle was found.", "r²SCAN+rVV10": 2.59, "HSE06-D3(BJ)": 2.48, "rev-vdW-DF2": 2.32, "RPBE": 1.98}], "agreement": {"margin": 0.03, "all methods but RPBE": {"on_each_member's_sign": {"agree": 2, "disagree": 0}, "on_each_pair's_order": {"agree": 1, "disagree": 0}}, "all methods": {"on_each_member's_sign": {"agree": 2, "disagree": 0}, "on_each_pair's_order": {"agree": 1, "disagree": 0}}, "HSE06-D3(BJ) against r²SCAN+rVV10": {"on_each_member's_sign": {"agree": 2, "disagree": 0}, "on_each_pair's_order": {"agree": 1, "disagree": 0}, "mean_difference": -0.055, "mean_absolute_difference_as_percent_of_the_mean_size": 1.9, "mean_absolute_difference_in_changes_between_members_as_percent_of_their_mean_size": 15.1}, "rev-vdW-DF2 against r²SCAN+rVV10": {"on_each_member's_sign": {"agree": 2, "disagree": 0}, "on_each_pair's_order": {"agree": 1, "disagree": 0}, "mean_difference": -0.18, "mean_absolute_difference_as_percent_of_the_mean_size": 6.1, "mean_absolute_difference_in_changes_between_members_as_percent_of_their_mean_size": 24.7}, "RPBE against r²SCAN+rVV10": {"on_each_member's_sign": {"agree": 2, "disagree": 0}, "on_each_pair's_order": {"agree": 1, "disagree": 0}, "mean_difference": -0.53, "mean_absolute_difference_as_percent_of_the_mean_size": 17.9, "mean_absolute_difference_in_changes_between_members_as_percent_of_their_mean_size": 21.9}}}, {"quantity": "the reaction energy, in eV", "methods_and_checks": [{"for": ["H"], "about": "Plane-wave PAW DFT on slabs in the DFT code, with no zero-point terms. A learned potential proposed the structures, r²SCAN+rVV10 converged them, and any other method is a single point on those. This sort of step missed our check against measurements. Against 6 measured barriers to the desorption of H₂ from Si, Ge and diamond, and of HCl and HBr from Ge, with zero-point terms added and the lowest of our mechanisms for each, r²SCAN+rVV10 was off by 0.33 eV on average (15% of their mean size), and too high in 4. On the same structures the error was 0.34 eV (15%) in HSE06-D3(BJ), 0.43 eV (19%) in rev-vdW-DF2, 0.49 eV (21%) in RPBE. Of 8 differences over 0.3 eV between those cases, r²SCAN+rVV10 had the right sign in 8, and was off by 0.63 eV (39%) on average. Most of the references rest on desorption peaks with an assumed prefactor, and are uncertain by about 15%. The largest misses, on diamond, are each for one mechanism. RPBE has no dispersion term, so can put a state that dispersion binds, as it does a large adsorbed molecule, far too high. The methods' agreement is therefore also counted without it. A value “on a cluster” is a hybrid's on the slab, corrected to the named method on a cluster that is cut from it, and so isn't independent of that hybrid's."}, {"for": ["none"], "about": "Plane-wave PAW DFT on slabs in the DFT code, with no zero-point terms. A learned potential proposed the structures, r²SCAN+rVV10 converged them, and any other method is a single point on those. This sort of step missed our check against measurements. Against 6 measured barriers to the desorption of H₂ from Si, Ge and diamond, and of HCl and HBr from Ge, with zero-point terms added and the lowest of our mechanisms for each, r²SCAN+rVV10 was off by 0.33 eV on average (15% of their mean size), and too high in 4. On the same structures the error was 0.34 eV (15%) in HSE06-D3(BJ), 0.43 eV (19%) in rev-vdW-DF2, 0.49 eV (21%) in RPBE. Of 8 differences over 0.3 eV between those cases, r²SCAN+rVV10 had the right sign in 8, and was off by 0.63 eV (39%) on average. Most of the references rest on desorption peaks with an assumed prefactor, and are uncertain by about 15%. The largest misses, on diamond, are each for one mechanism. RPBE has no dispersion term, so can put a state that dispersion binds, as it does a large adsorbed molecule, far too high. The methods' agreement is therefore also counted without it."}], "members": [{"member": "H", "note": "Its own record lists a doubt.", "r²SCAN+rVV10": 3.32, "HSE06-D3(BJ)": 3.32, "rev-vdW-DF2": 3.23, "RPBE": 2.87}, {"member": "none", "r²SCAN+rVV10": 2.57, "HSE06-D3(BJ)": 2.48, "rev-vdW-DF2": 2.32, "RPBE": 1.98}], "agreement": {"margin": 0.03, "all methods but RPBE": {"on_each_member's_sign": {"agree": 2, "disagree": 0}, "on_each_pair's_order": {"agree": 1, "disagree": 0}}, "all methods": {"on_each_member's_sign": {"agree": 2, "disagree": 0}, "on_each_pair's_order": {"agree": 1, "disagree": 0}}, "HSE06-D3(BJ) against r²SCAN+rVV10": {"on_each_member's_sign": {"agree": 2, "disagree": 0}, "on_each_pair's_order": {"agree": 1, "disagree": 0}, "mean_difference": -0.045, "mean_absolute_difference_as_percent_of_the_mean_size": 1.5, "mean_absolute_difference_in_changes_between_members_as_percent_of_their_mean_size": 12.0}, "rev-vdW-DF2 against r²SCAN+rVV10": {"on_each_member's_sign": {"agree": 2, "disagree": 0}, "on_each_pair's_order": {"agree": 1, "disagree": 0}, "mean_difference": -0.17, "mean_absolute_difference_as_percent_of_the_mean_size": 5.8, "mean_absolute_difference_in_changes_between_members_as_percent_of_their_mean_size": 21.3}, "RPBE against r²SCAN+rVV10": {"on_each_member's_sign": {"agree": 2, "disagree": 0}, "on_each_pair's_order": {"agree": 1, "disagree": 0}, "mean_difference": -0.52, "mean_absolute_difference_as_percent_of_the_mean_size": 17.7, "mean_absolute_difference_in_changes_between_members_as_percent_of_their_mean_size": 18.7}}}]}